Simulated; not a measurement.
{"material": "amorphous Si₆₂C₃₈ at 2.430 g/cm³", "family": "covalent amorphous films", "design": {"base": "C", "second": "Si", "second_percent": 62, "third": null, "third_percent": 0, "fourth": null, "fourth_percent": 0, "packing": 97}, "nominal_atomic_percent": {"C": 38.0, "Si": 62.0}, "method": "One cell of this glass, which learned potentials quenched from the melt and DFT then relaxed. One cell's values scatter about the glass's. Springs hindered gas molecules from forming while it was hot, and where there is Si they also hinder any O from bonding to C or H. The density is an input. So fast a quench leaves far more dangling bonds than a real film has, and the composition may really crystallise or unmix. VASP then calculated the cells in r²SCAN+rVV10 at one k-point, without spin. A cell counts as relaxed if no force is over 0.15 eV/Å. A learned potential proposes how the ions follow a strain or a field, and directions in which it slides are pinned. That can leave one cell's modulus a fifth too high. The moduli are Voigt's averages, an upper bound. Neighbours are counted within 0.4 Å of the sum of their covalent radii but not across four-membered rings, and their means are over the atoms other than hydrogen. The mean bond length averages each kind of bond's median, and leaves out bonds to hydrogen. The formation energy is from the elements' crystals and molecules, whose runs had their own cutoff and k-meshes, with no correction. The electrons' responses are plain r²SCAN's. The spectrum is of independent electrons on a finer mesh, with the empty bands raised by HSE06's shift. The index is at 633 nm, from ε∞ in a finite field, with that spectrum's dispersion. A defect's absorption can pull a cell's index below √ε∞.", "check_against_measurements": {"summary": "Against measurements on deposited films, at their measured densities, this method's mean error, and its root-mean-square error in a change, were: Young's modulus 15% high and 31% (9 cases, and 4 with no value); index 31% high and 76% (10 cases, and 7 with no value); dielectric constant κ 4% low and 23% (13 cases, and 1 with no value). Over amorphous materials of all sorts, they were 1% high and 2% for 50 bond lengths, and 1% high and 13% for 53 coordination numbers. The index did no better than predicting no change. No formation energy or thermal conductivity was compared.", "properties": {"Young's modulus": {"bar": "missed, with an error in a change of 31%, against a bar of 22% and 143% for predicting no change", "least_change_taken_as_resolved": "37%"}, "dielectric constant κ": {"bar": "missed, with an error in a change of 23%, against a bar of 15% and 40% for predicting no change", "least_change_taken_as_resolved": "27%"}, "mean bond length": {"bar": "missed, with an error in a change of 2.7% among films, against a bar of 2% and 22% for predicting no change", "least_change_taken_as_resolved": "4%"}, "mean coordination number": {"bar": "missed, with an error in a change of 13% (15% among films), against a bar of 10% and 69% for predicting no change", "least_change_taken_as_resolved": "17%"}}, "failed": {"refractive index": "an error in a change of 76%, against a bar of 3.5% and 18% for predicting no change"}}, "atoms_in_the_cell": {"C": 38, "Si": 62}, "density_g_per_cm3": 2.43, "youngs_modulus_gpa": 179.003, "mean_coordination": 3.8, "mean_bond_length_angstrom": 2.036, "formation_energy_ev_per_atom": 0.248, "pressure_gpa": -9.896, "bulk_modulus_gpa": 79.739, "shear_modulus_gpa": 79.497, "hse06_gap_between_levels_at_gamma_ev": 0.475, "failures": ["It gave no response to a field. Its gap in r²SCAN is under 0.25 eV, which is too narrow for a finite field."], "structure_from_the_learned_potential": {"cubic_cell_side_angstrom": 11.452, "positions_angstrom": {"C": [[3.989, 3.763, 0.874], [2.836, 3.133, 9.376], [2.669, 9.817, 3.255], [8.508, 4.571, 3.02], [0.262, 3.93, 9.052], [9.679, 5.707, 8.526], [6.964, 3.956, 0.289], [3.686, 0.426, 7.517], [10.974, 3.066, 3.713], [11.152, 5.921, 2.592], [5.744, 1.842, 8.5], [3.781, 0.163, 10.404], [1.56, 9.648, 0.586], [1.565, 10.173, 5.998], [0.876, 1.424, 7.442], [9.501, 2.171, 0.979], [8.141, 1.505, 3.517], [8.683, 2.849, 9.436], [8.483, 7.613, 3.228], [1.553, 4.013, 6.007], [0.718, 1.012, 10.581], [4.176, 8.449, 5.869], [1.972, 1.24, 4.67], [0.847, 3.215, 0.804], [1.169, 7.177, 10.012], [2.33, 3.952, 3.08], [10.502, 0.296, 5.031], [2.477, 6.925, 1.716], [2.307, 0.906, 1.762], [1.458, 7.296, 4.862], [9.338, 5.355, 0.103], [10.154, 5.914, 5.45], [0.711, 0.614, 2.194], [10.677, 8.987, 6.686], [11.22, 9.125, 3.312], [9.855, 3.086, 6.65], [9.926, 0.185, 8.183], [1.069, 6.52, 7.396]], "Si": [[6.973, 3.265, 8.55], [3.52, 5.229, 2.278], [8.748, 3.475, 11.235], [1.495, 3.202, 7.814], [2.567, 8.946, 4.989], [5.402, 0.903, 6.811], [8.715, 11.442, 4.345], [7.977, 3.75, 6.394], [3.087, 0.256, 3.423], [7.295, 10.681, 6.254], [4.285, 8.366, 7.804], [10.965, 6.188, 0.744], [0.834, 9.623, 7.66], [5.809, 9.578, 1.302], [4.461, 6.521, 5.751], [9.521, 6.077, 3.616], [8.658, 6.307, 10.027], [5.655, 2.785, 1.037], [9.951, 3.794, 8.444], [2.174, 11.443, 11.426], [6.445, 7.113, 7.027], [0.877, 7.281, 3.1], [11.315, 1.599, 0.774], [9.272, 2.793, 2.862], [3.669, 4.505, 10.589], [4.731, 1.665, 4.606], [0.28, 0.263, 8.845], [10.519, 1.28, 6.718], [0.527, 4.168, 2.526], [0.949, 10.17, 2.325], [4.329, 10.58, 8.801], [8.758, 5.897, 6.866], [6.029, 8.82, 5.457], [2.6, 3.018, 4.693], [9.332, 9.224, 2.9], [2.118, 0.452, 6.398], [2.131, 5.842, 6.027], [7.024, 4.259, 4.158], [5.376, 5.939, 3.64], [11.376, 7.253, 6.084], [9.342, 8.74, 10.171], [10.992, 4.04, 5.441], [5.398, 0.339, 0.067], [1.832, 6.151, 11.442], [9.279, 9.853, 7.753], [11.289, 10.02, 5.171], [0.16, 5.855, 8.866], [8.766, 0.566, 0.259], [6.332, 4.911, 10.162], [0.215, 8.367, 11.143], [8.305, 9.771, 0.725], [3.102, 8.798, 1.594], [3.917, 1.628, 9.042], [1.146, 2.929, 10.39], [6.472, 2.208, 3.242], [7.888, 5.26, 1.38], [6.643, 7.975, 3.279], [8.747, 0.944, 9.42], [6.467, 0.279, 9.358], [2.518, 2.797, 1.566], [0.256, 1.307, 3.932], [1.999, 7.777, 8.451]]}}, "structure_relaxed_by_dft": {"cubic_cell_side_angstrom": 11.452, "positions_angstrom": {"C": [[3.984, 3.772, 0.886], [2.829, 3.14, 9.382], [2.681, 9.801, 3.242], [8.525, 4.536, 3.044], [0.254, 3.917, 9.056], [9.685, 5.698, 8.53], [6.983, 4.06, 0.325], [3.677, 0.423, 7.526], [10.973, 3.057, 3.725], [11.155, 5.911, 2.613], [5.739, 1.867, 8.485], [3.783, 0.191, 10.414], [1.549, 9.636, 0.569], [1.564, 10.174, 5.977], [0.881, 1.426, 7.429], [9.48, 2.153, 0.978], [8.129, 1.509, 3.565], [8.661, 2.861, 9.444], [8.441, 7.5, 3.059], [1.547, 4.003, 6.003], [0.721, 1.009, 10.576], [4.186, 8.448, 5.87], [1.962, 1.232, 4.658], [0.83, 3.22, 0.81], [1.149, 7.15, 9.998], [2.32, 3.958, 3.079], [10.494, 0.285, 5.024], [2.488, 6.914, 1.712], [2.289, 0.898, 1.765], [1.472, 7.297, 4.87], [9.388, 5.374, 0.109], [10.145, 5.928, 5.458], [0.7, 0.606, 2.194], [10.687, 8.989, 6.685], [11.229, 9.088, 3.298], [9.851, 3.078, 6.65], [9.935, 0.19, 8.178], [1.068, 6.504, 7.392]], "Si": [[6.966, 3.291, 8.554], [3.526, 5.227, 2.286], [8.764, 3.509, 11.239], [1.488, 3.199, 7.802], [2.575, 8.941, 4.992], [5.388, 0.916, 6.804], [8.694, 11.442, 4.379], [7.976, 3.753, 6.39], [3.085, 0.256, 3.426], [7.273, 10.693, 6.276], [4.295, 8.36, 7.817], [11.004, 6.187, 0.762], [0.854, 9.626, 7.647], [5.785, 9.574, 1.369], [4.457, 6.507, 5.771], [9.53, 6.041, 3.629], [8.689, 6.321, 10.024], [5.675, 2.84, 1.057], [9.945, 3.79, 8.447], [2.178, 11.45, 11.436], [6.447, 7.105, 7.003], [0.872, 7.278, 3.116], [11.328, 1.594, 0.774], [9.271, 2.766, 2.889], [3.671, 4.518, 10.591], [4.71, 1.677, 4.599], [0.295, 0.269, 8.835], [10.527, 1.28, 6.705], [0.518, 4.16, 2.544], [0.95, 10.16, 2.317], [4.34, 10.588, 8.818], [8.758, 5.897, 6.874], [6.045, 8.826, 5.468], [2.589, 3.011, 4.686], [9.325, 9.17, 2.867], [2.121, 0.451, 6.384], [2.131, 5.833, 6.021], [6.997, 4.25, 4.162], [5.354, 5.938, 3.655], [11.385, 7.256, 6.088], [9.35, 8.761, 10.146], [10.99, 4.032, 5.445], [5.398, 0.434, 0.064], [1.835, 6.14, 11.437], [9.27, 9.862, 7.74], [11.288, 10.016, 5.163], [0.17, 5.833, 8.857], [8.767, 0.557, 0.234], [6.342, 4.97, 10.167], [0.207, 8.37, 11.119], [8.3, 9.749, 0.714], [3.086, 8.769, 1.572], [3.908, 1.637, 9.043], [1.142, 2.925, 10.385], [6.456, 2.214, 3.255], [8.003, 5.306, 1.435], [6.617, 7.962, 3.307], [8.751, 0.961, 9.389], [6.483, 0.296, 9.335], [2.513, 2.793, 1.577], [0.242, 1.297, 3.935], [1.998, 7.769, 8.44]]}}, "run_times": ["melt and quenches on learned NEPs in LAMMPS, and an anneal on PET-MAD-S 1.6, 6 runs (100 atoms): 4,095 to 4,164 s each on 4 vCPUs (AMD EPYC).", "r²SCAN+rVV10 relaxation in VASP, 6 runs (100 atoms): 285 to 917 s each on 16 vCPUs (AMD EPYC, Intel Xeon).", "r²SCAN response to a field in VASP, with no result, 3 runs: 55 to 70 s each on 16 vCPUs (AMD EPYC, Intel Xeon).", "r²SCAN+rVV10 elastic constants in VASP, 6 runs (100 atoms): 665 to 1,048 s each on 16 vCPUs (AMD EPYC, Intel Xeon).", "HSE06 levels in VASP, 4 runs (100 atoms): 97 to 497 s each on 16 vCPUs (AMD EPYC, Intel Xeon).", "r²SCAN optical spectrum in VASP, 4 runs (100 atoms): 431 to 607 s each on 16 vCPUs (AMD EPYC, Intel Xeon).", "r²SCAN response to a field in VASP (100 atoms): 1,439 s on 16 vCPUs (AMD EPYC).", "a step, with no result: 12,551 s on 16 vCPUs (AMD EPYC)."]}